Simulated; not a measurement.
{"formula": "PbI2", "space_group": "P-3m1", "property": "band gap", "method": {"name": "HSE06, without phonons or spin–orbit coupling, but for the values that name the coupling", "program": "dft", "known_error": "In our tests on ten halides of Tl or Pb, HSE06 without spin–orbit coupling missed the measured gap by 0.3 eV on average, either way."}, "notes": ["The change that spin–orbit coupling makes to the gap is from HSE06 made self-consistent with it.", "In our tests on five halides of Tl or Pb, HSE06's gap with the coupling was 0.4 to 1.0 eV narrower than the measured one."], "values": {"band_gap_eV": 2.93, "gap_type": "direct", "valence_top_at": "A", "conduction_bottom_at": "A", "least_direct_gap_eV": 2.93, "band_gap_with_spin_orbit_eV": 2.04, "least_direct_gap_with_spin_orbit_eV": 2.04}, "measured": ["The measured band gap is 2.55 eV, a direct gap, at about 4 K, from the exciton series, taken here to be of the form with space group P-3m1 (quoted by Toulouse et al., arXiv:1408.1942, 2014).", "A measured gap includes the effects of vibrations and of spin–orbit coupling, which usually narrow it, and an optical one is lower again by the exciton's binding. Where the gap is indirect, a value that isn't said to be direct or indirect may be the lowest direct gap.", "Measured: band gap 2.57 eV (hexagonal).", "Measured: band gap 2.5 eV.", "Measured: band gap 2.32 eV (hexagonal, 298 K).", "Measured: band gap 2.3 eV.", "Measured: band gap 2.52 eV (bulk crystal)."], "structure": {"cell": {"a": 4.56, "c": 7.053}, "sites": [["Pb", "1a", 0, 0, 0], ["I", "2d", "1/3", "2/3", 0.2667]], "relaxed_in": "r²SCAN+rVV10", "starting_structure": "a measured one from the Crystallography Open Database"}, "ground_state": {"method": "r²SCAN+rVV10", "program": "dft", "energy_above_hull_meV_per_atom": 0, "band_gap_eV": 2.58, "band_gap_with_spin_orbit_eV": 1.72, "magnetic_order": "none"}, "run_times": {"this_property": ["HSE06 single point with band energies, 2 runs (3 atoms): 8 s (36 k-points, bands at 1 k-point) and 13 s (100 k-points, bands at 2 k-points) on 16 vCPUs (AMD EPYC).", "HSE06+SOC single point with band energies (3 atoms, 36 k-points, bands at 1 k-point): 29 s on 16 vCPUs (AMD EPYC).", "Together these used 13 vCPU-minutes."]}}